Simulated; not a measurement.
{"formula": "Sc4Ni3Rh", "space_group": "Pmmm", "property": "relaxed structure and formation energy", "method": {"name": "r²SCAN", "program": "dft", "known_error": "On alloys and other crystals with few anions or none in our tests, it missed measured formation enthalpies by 0.05 eV per atom and volumes by 1.5% on average. Its competing phases and elements may have used any of our builds. Put on one zero, their energies agreed within 0.13 meV per atom in nine of ten, but about one magnetic run in fifty ended in another state."}, "notes": ["A learned potential took the relaxation's first steps, and DFT finished it. No distortion of lower symmetry was looked for, except any that an order of spins or orbitals brings, so the crystal may be unstable against one.", "The hull is built from a list of measured and predicted phases of these elements, in the same method. Most of those were relaxed by a learned potential and then loosely by DFT, which in a few left the potential's cell as it was.", "In our tests the cohesive energies of 22 transition metals missed by 0.4 eV per atom on average, and a compound carries its elements' errors in proportion.", "The states at the Fermi level are averaged over about 0.1 eV.", "A label such as Sc1 counts that element's sites, in the structure's order.", "The formation energy is relative to hcp Sc (ferromagnetic in r²SCAN, unlike the real metal; the moments lower that metal by about 40 meV per Sc atom), ferromagnetic fcc Ni and fcc Rh.", "Our list of phases has no other structure of this formula, so none was compared."], "values": {"formation_energy_eV_per_atom": -0.61, "energy_above_hull_meV_per_atom": 8, "cohesive_energy_eV_per_atom": 5.05, "band_gap_eV": 0.0, "states_at_fermi_level_per_eV_per_atom": 0.61, "unenhanced_sommerfeld_coefficient_mJ_per_K2_per_mol_of_atoms": 1.43, "density_g_per_cm3": 6.0, "volume_Å3_per_atom": 15.87, "magnetic_order": "none", "dimensions_of_bonding": 3, "is_polar": false, "nearest_neighbours_Å": {"Sc–Ni": 2.71, "Sc–Rh": 2.74}, "neighbours": {"Sc1": "8 Ni (4 at 2.74 and 4 at 2.75 Å) and 6 Sc (2 at 3.14 and 4 at 3.15 Å)", "Sc2": "4 Ni at 2.73 Å, 4 Rh at 2.74 Å and 6 Sc (2 at 3.14 and 4 at 3.21 Å)", "Sc3": "6 Ni (2 at 2.71 and 4 at 2.74 Å), 2 Rh at 2.77 Å and 6 Sc (2 at 3.14, 2 at 3.15 and 2 at 3.21 Å)", "Ni1": "8 Sc (4 at 2.71 and 4 at 2.74 Å) and 6 Ni (2 at 3.14 and 4 at 3.19 Å)", "Ni2": "8 Sc (2 at 2.73, 4 at 2.74 and 2 at 2.75 Å), 4 Ni (2 at 3.14 and 2 at 3.19 Å) and 2 Rh at 3.17 Å", "Rh": "8 Sc (4 at 2.74 and 4 at 2.77 Å), 2 Rh at 3.14 Å and 4 Ni at 3.17 Å"}, "lowest_mixture_of_other_formulas": [{"formula": "ScNi", "space_group": "Pm-3m", "share_of_atoms": 0.75, "formation_energy_eV_per_atom": -0.466, "structure_is_from": "the Materials Project"}, {"formula": "ScRh", "space_group": "Pm-3m", "share_of_atoms": 0.25, "formation_energy_eV_per_atom": -1.075, "structure_is_from": "the Materials Project"}], "energy_above_that_mixture_meV_per_atom": 8}, "structure": {"cell": {"a": 3.138, "b": 4.495, "c": 8.998}, "sites": [["Sc", "1a", 0, 0, 0], ["Sc", "1c", 0, 0, 0.5], ["Sc", "2r", 0, 0.5, 0.2457], ["Ni", "1f", 0.5, 0.5, 0], ["Ni", "2s", 0.5, 0, 0.2511], ["Rh", "1h", 0.5, 0.5, 0.5]], "relaxed_in": "r²SCAN", "before_relaxation": {"source": "a calculated one from the Alexandria database", "space_group": "Pmmm", "cell": {"a": 3.124, "b": 4.556, "c": 9.119}, "sites": [["Sc", "1a", 0, 0, 0], ["Sc", "1c", 0, 0, 0.5], ["Sc", "2r", 0, 0.5, 0.246], ["Ni", "1f", 0.5, 0.5, 0], ["Ni", "2s", 0.5, 0, 0.2504], ["Rh", "1h", 0.5, 0.5, 0.5]]}}, "notes_on_the_results": {"notes": ["The relaxed crystal is itself among the listed phases, one from Alexandria.", "No lower state came from starting with parallel or opposed spins."]}, "run_times": {"relaxation_and_ground_state": ["The learned potential PET-OMat, first guess at the structure, which DFT may not use (8 atoms): 10 s on 4 vCPUs (AMD EPYC).", "r²SCAN single point, 18 runs (8 atoms): from 8 s (252 k-points, light settings) to 32 s (252 k-points, spin-polarised, light settings) on 4 vCPUs, summing to 5.8 min.", "r²SCAN single point, 4 runs (16 atoms, spin-polarised, light settings): from 15 s (126 k-points) to 20 s (120 k-points) on 16 vCPUs (AMD EPYC), summing to 68 s.", "r²SCAN relaxation (8 atoms, 288 k-points, 5 steps): 11 s on 16 vCPUs (AMD EPYC).", "r²SCAN single point with band energies (8 atoms, 324 k-points, bands at 296 k-points): 9 s on 16 vCPUs (AMD EPYC).", "Together these used 47 vCPU-minutes."]}}